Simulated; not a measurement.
{"step": "Rh(acac)(cod)* → Rh(cyclo[CCH2CH2CHCHCH2CH2CH])(acac)* + H*", "covered_by": "acac*, 2 in the cell, or 1.1 a nm²", "abbreviations": {"acac": "acetylacetonate, C5H7O2", "cod": "1,5-cyclooctadiene, C8H12"}, "face": "Rh(211)", "about": "Part of a network of reactions for the thermal atomic layer deposition of Rh on itself. The slab was cut from the crystal at rev-vdW-DF2's lattice (a = 3.811 Å), and is 8.4 Å thick, with its lowest 50% of atoms held. It has (111) terraces three atoms wide, between (100) steps. In rev-vdW-DF2's tests of this slab with Cl, CO and an adatom, a finer k-mesh than the energies' moved an energy of adsorption by up to 0.02 eV (1.3%), a wider cell (where the site was the same) by 0.006 eV (0.4%), and more held layers by 0.03 eV (1.7%), where the percentages are of those energies' mean size. The clean slab has no moment in rev-vdW-DF2, but r²SCAN+rVV10 has a magnetic state that is 2 meV an atom lower, which isn't used.", "method": "Plane-wave PAW DFT in our DFT code. rev-vdW-DF2 made the structures and vibrations, from starts that learned potentials proposed, and r²SCAN+rVV10, optB88-vdW and RPBE are single points on those structures. optB88-vdW is close kin to rev-vdW-DF2, so their agreement shows little. RPBE has no dispersion, so it binds large fragments too weakly, to the slab and to each other. A star marks what is adsorbed. Energies are electronic, with no zero-point energy unless they say so. PET-MAD ran with D3 dispersion. The slab is Rh120, with its lowest 60 atoms held, in a cell of 1.78 nm² by 27.5 Å, with a dipole correction. Its k-mesh is 2×2 shifted for structures and 2×2 shifted for energies, which are extrapolated from a Gaussian smearing of 0.2 eV. Each energy had a search for lower electronic states. rev-vdW-DF2's also tested for a magnet, and the other methods have spin only where it found one. In a bond or a structure the slab's atoms are marked (s) and the layer's (l), and z is from the slab's highest atom under the layer alone. Atoms count as bonded within 1.22 times the sum of their covalent radii plus 0.1 Å, and hollows of different stacking aren't told apart. Wavenumbers are with the slab held still, so by the reduced mass the stretch of a bond to one of its atoms is too low, by up to about half where that atom is much the lighter. The layer is held still too, so the stretch of a heavy atom's bond to one of its light atoms can be several times too low. The layer's copies are spectators, and whatever the equation names is added to them. Every structure has that same count, which stay whole on the slab but are arranged anew, and its energy is taken against the layer alone, as its own search arranged it, which needn't be the lowest way. What is added can squeeze the spectators into the rest of a small cell, which can cost more than on a wide face at this coverage. Only a metal atom that is added, bare or in a complex, may bond to spectators, and not if one of its ligands is their like. Any other bond to one counts as another species, and so as another step. Whether such a layer would form, or last at a process's temperature, isn't tested here. Each reactant and product is at its lowest found, in a cell of its own with the whole layer. But Rh(acac)(cod)* was sought by landing the free molecule, so a lower form may lie behind a barrier. A path may pass through such a form, and the values still count from the given one.", "the_layer_alone_in_rev-vdW-DF2": {"copies_by_their_bonds": {"C to 1 Rh (×2); O to 1 Rh (×2)": 2}}, "search": "The learned potential PET-MAD began 18 scans and 40 guesses with the bonds half made, tried tops in 64 further arrangements of the spectators, and refined the lowest. A further search put DFT's top on the clean face among the spectators. Another search began from a low pose of Rh(acac)(cod)* that DFT had relaxed. DFT tried only the lowest few paths, and a lower one may exist. Moves between sites, of the spectators too, are taken to be faster than the step.", "known_errors": ["Against 15 barriers of small molecules on Ru, Rh, Ir and NiAl, derived from measurements (three are those of functionals that match molecular beams, one of them RPBE), the mean absolute error was 0.41 eV (46% of the mean size) in rev-vdW-DF2, 0.50 (55%) in r²SCAN+rVV10, 0.35 (39%) in optB88-vdW and 0.16 (18%) in RPBE. On average rev-vdW-DF2 put the 7 from the gas 0.56 eV (77%) too low, the 5 splittings on the surface 0.29 eV (31%) too low and the 3 recombinations 0.28 eV (22%) too high. In rev-vdW-DF2, 29 differences between them of over 0.2 eV (0.87 on average) were 58% off, and 86% had the right sign. So rev-vdW-DF2 missed our pass mark (0.2 eV and 25%, with differences under 50% off and 85% right in sign). RPBE met it. Trends between faces are barely tested. No measured case had a halogen, a precursor or a large ligand, or was on Mo or a silicide.", "In all 26 whole reactions that were checked against tabulated enthalpies (of metal halides, carbonyls and RuO₄), all four methods put the way from the gaseous precursor to the film too far uphill, by a mean 1.6 to 1.9 eV a molecule (47% to 57% of the mean size). Their spread doesn't show this error, and how it's shared among the steps is unknown.", "That check is of clean faces. Among spectators only two values were checked, water's binding among O on Ru and CO's barrier to burning among O on Rh (with 0.44 of a layer, against the measured 0.5), and the mean absolute error was 0.18 eV (20% of the mean size) in rev-vdW-DF2, 0.33 (37%) in r²SCAN+rVV10, 0.18 (21%) in optB88-vdW and 0.27 (30%) in RPBE. These are too few for a pass.", "A lower arrangement may exist. A fragment that is no step's reactant has seldom had such a start.", "Of 161 random states and tops on covered faces, a search twice as long from another seed found one lower by over 0.1 eV for 29 (18%), by 1.12 eV at most, and only a higher one for 25. It found one for 1 of the 2 that had none.", "In 14 random cases with no spin in the narrower cells, VASP's r²SCAN+rVV10 gave the saddles' heights over their two ends within 0.008 eV of this program's on average (1.0% of their mean size), and 0.04 eV at worst."], "outcome": "The top is a saddle that was converged on DFT's forces, with a negative curvature along its mode. DFT relaxations from its two sides gave the structures before and after it. Those could stop at 0.05 eV/Å, so either may be a shelf and no true minimum.", "top_above_the_reactants_eV": {"covered": {"rev-vdW-DF2": 0.28, "r²SCAN+rVV10": 0.31, "optB88-vdW": 0.3, "RPBE": 0.32, "range": "0.04 eV, 13% of their mean size (0.03 eV without RPBE)"}, "clean": {"rev-vdW-DF2": 0.27, "r²SCAN+rVV10": 0.3, "optB88-vdW": 0.26, "RPBE": 0.28}}, "top_above_the_free_molecule_eV": {"covered": {"rev-vdW-DF2": -3.2, "r²SCAN+rVV10": -3.89, "optB88-vdW": -3.26, "RPBE": 0.65, "range": "4.54 eV, 165% of their mean size (0.69 eV without RPBE)", "signs": "differ, but only by RPBE's"}, "clean": {"rev-vdW-DF2": -3.24, "r²SCAN+rVV10": -3.96, "optB88-vdW": -3.19, "RPBE": 0.12}}, "rise_of_the_top_from_the_clean_face_eV": {"rev-vdW-DF2": 0.04, "r²SCAN+rVV10": 0.06, "optB88-vdW": -0.07, "RPBE": 0.53, "range": "0.60 eV, 343% of their mean size (0.13 eV without RPBE)", "signs": "differ"}, "entrance": "PET-MAD pressed the molecule through the layer onto the slab and lifted it off in several ways, and DFT relaxed only the highest point of the lowest one or two, with the height of its centre held and springs that keep its bonds from stretching far, which can raise it. A point whose layer then moved by over 0.8 Å is passed over, so the easiest way in may be lower. It lay 4.2 Å from the slab, and at -0.28 eV against the free molecule in rev-vdW-DF2. So no clear barrier over the gas was seen, but the potential may hide one further in. The layer moved by up to 0.3 Å in that relaxation, so a point further in may lie higher.", "rates": {"about": "By transition-state theory, at kT/h over the highest in free energy of the top and the two sides, with no tunnelling, diffusion or count of equivalent paths. Where two fragments meet, a constant is per site, and is to be multiplied by both coverages. The adsorbate's atoms vibrate harmonically on a rigid slab, with imaginary modes and those under 50 cm⁻¹ raised to that, which understates the entropy of what is loosely bound. They leave out the layer's own vibrations and the entropy of its arrangements. The products apart have no energy here, so no rise to them is counted.", "°C": [200, 300, 400], "forward": {"rev-vdW-DF2_zero_point_change_to_the_top_eV": -0.12, "rev-vdW-DF2_prefactor_over_the_top_at_300_°C_per_s": "7.9e+12", "log10_rate_constant_per_s": {"rev-vdW-DF2": [11.1, 11.4, 11.7], "r²SCAN+rVV10": [10.8, 11.2, 11.5], "optB88-vdW": [10.8, 11.3, 11.6], "RPBE": [10.7, 11.1, 11.5], "range": [0.4, 0.3, 0.2], "range_without_RPBE": [0.3, 0.2, 0.2]}}, "from_the_gas": {"about": "Of an ideal gas that is trapped at every collision, and then either leaves or takes this step, on 15 sites a nm². It assumes a free way to where the path begins, which may be a ready hole in the layer, so the real chance may be orders of magnitude lower.", "collisions_per_site_and_s_at_10_Pa": [4600.0, 4200.0, 3800.0], "log10_chance_per_collision_if_the_way_in_is_free": {"rev-vdW-DF2": [0.0, 0.0, 0.0], "r²SCAN+rVV10": [0.0, 0.0, 0.0], "optB88-vdW": [0.0, 0.0, 0.0], "RPBE": [-11.6, -10.7, -9.9], "range": [11.6, 10.7, 9.9], "range_without_RPBE": [0.0, 0.0, 0.0]}}}, "in_rev-vdW-DF2": {"apart": {"Rh(acac)(cod)*": "Rh to 5 Rh; O to 1 Rh (×2); C to 1 Rh (×2); C to 2 Rh; H to 1 Rh"}, "along_the_path": {"before": {"eV_against_the_top_on_the_structures_mesh": -0.29, "parting_C18–H19_Å": 1.16, "bonded": "Rh to 5 Rh; O to 1 Rh (×2); C to 1 Rh (×2); C to 2 Rh; H to 1 Rh"}, "top": {"eV_against_the_top_on_the_structures_mesh": 0.0, "parting_C18–H19_Å": 1.61, "bonded": "Rh to 5 Rh; O to 1 Rh (×2); C to 1 Rh (×2); C to 2 Rh; H to 1 Rh"}, "after": {"eV_against_the_top_on_the_structures_mesh": -0.57, "parting_C18–H19_Å": 2.92, "bonded": "Rh to 5 Rh; O to 1 Rh (×2); C to 1 Rh (×2); C to 2 Rh; H to 2 Rh"}}, "at_the_top": {"bonds_to_the_slab_Å": {"Rh1–Rh(s)": [2.63, 2.66, 2.81, 2.88, 3.03], "O7–Rh(s)": [2.24], "C8–Rh(s)": [2.18], "C10–Rh(s)": [2.46], "O15–Rh(s)": [2.02], "C18–Rh(s)": [2.08, 2.16], "H19–Rh(s)": [1.62]}, "own_bonds_Å": {"C2–C6": 1.51, "Rh1–O7": 2.24, "C6–O7": 1.3, "C6–C8": 1.44, "C8–C10": 1.44, "C10–C11": 1.51, "C10–O15": 1.31, "Rh1–C16": 2.14, "C16–C18": 1.47, "C18–C20": 1.52, "C20–C23": 1.55, "Rh1–C26": 2.24, "C23–C26": 1.52, "Rh1–C28": 2.15, "C26–C28": 1.41, "C28–C30": 1.52, "C16–C33": 1.52, "C30–C33": 1.54}, "bader_charge_e": -0.45, "bader_charges_e": {"Rh1": 0.35, "C2": -0.01, "C6": 0.7, "O7": -1.08, "C8": -0.12, "C10": 0.66, "C11": 0.02, "O15": -1.03, "C16": -0.07, "C18": -0.19, "C20": 0.04, "C23": 0.04, "C26": -0.09, "C28": -0.07, "C30": 0.05, "C33": 0.04}, "work_function_eV": {"the_layer_alone": 4.69, "with_it": 4.04}, "wavenumbers_cm-1": "730i 62 68 72 79 90 107 112 131 148 154 159 172 193 206 209 230 242 271 277 296 302 312 330 357 382 396 411 463 468 501 515 555 572 582 609 633 677 767 786 794 828 847 856 859 865 874 898 952 957 958 968 984 993 1000 1001 1041 1071 1118 1152 1156 1167 1189 1199 1201 1212 1259 1274 1298 1305 1316 1326 1333 1338 1339 1340 1399 1407 1412 1417 1419 1424 1426 1440 1444 1451 1833 2823 2872 2886 2898 2901 2907 2916 2923 2928 2963 2967 2971 2971 2988 3028 3040 3056 3089", "to_the_nearest_spectators_Å": ["H3–O(l) 2.30", "H19–H(l) 2.41"], "structure_Å": "Rh1 0.00 0.00 1.03; C2 2.53 -2.12 2.30; H3 3.31 -2.88 2.20; H4 2.25 -2.09 3.37; H5 1.64 -2.40 1.72; C6 3.03 -0.76 1.90; O7 2.19 0.15 1.50; C8 4.42 -0.48 2.12; H9 4.99 -1.31 2.55; C10 5.09 0.79 2.06; C11 6.55 0.86 2.47; H12 6.60 1.30 3.49; H13 7.10 1.52 1.79; H14 7.03 -0.12 2.48; O15 4.46 1.94 1.96; C16 -0.33 1.99 1.73; H17 0.25 2.59 1.00; C18 -1.78 2.12 1.51; H19 -1.96 3.72 1.49; C20 -2.67 1.70 2.67; H21 -2.29 2.16 3.60; H22 -3.69 2.09 2.52; C23 -2.76 0.16 2.81; H24 -3.10 -0.08 3.84; H25 -3.55 -0.20 2.14; C26 -1.51 -0.66 2.54; H27 -1.74 -1.73 2.35; C28 -0.25 -0.41 3.13; H29 0.37 -1.28 3.32; C30 0.03 0.82 3.98; H31 -0.82 0.98 4.67; H32 0.90 0.62 4.62; C33 0.29 2.07 3.12; H34 1.38 2.18 2.97; H35 -0.05 2.99 3.63; Rh(s) 0.03 1.27 -1.48; Rh(s) 0.58 -1.38 -1.43; Rh(s) 2.44 0.40 -0.72; Rh(s) -2.21 0.85 -0.09; Rh(s) -1.65 -1.78 -0.07; Rh(s) 4.86 -0.51 -0.01; Rh(s) 4.35 2.16 -0.05; Rh(s) -2.63 3.46 0.04; O(l) 5.52 -3.51 2.09; H(l) -3.50 5.21 2.59"}}, "notes": ["In RPBE the reactant lies above the free molecule at this structure, so barriers and rates from that state mean little there."], "run_times": ["a search for a fragment's layers with the learned potential PET-MAD (260 atoms): 11,988 s on 16 vCPUs (AMD EPYC).", "anneals by molecular dynamics, and relaxations with a learned potential, and not DFT (148 atoms): 128 s on one shared H100.", "relaxations with a learned potential, and not DFT (148 atoms): 3 s on one shared H100.", "rev-vdW-DF2 relaxation of a slab in our DFT code, 4 runs (148 atoms): 413 to 619 s each on 16 vCPUs (AMD EPYC).", "rev-vdW-DF2 single point on a slab in our DFT code, with a search for lower electronic states, 3 runs (148 to 183 atoms): 116 to 876 s each on 16 vCPUs (AMD EPYC, Intel Xeon).", "a search for a fragment's poses with the learned potential PET-MAD (155 atoms): 2,779 s on 16 vCPUs (AMD EPYC).", "a search for a step's saddles with the learned potential PET-MAD, 4 runs (155 to 183 atoms): 912 to 2,876 s each on 16 vCPUs (AMD EPYC, Intel Xeon).", "a search for a fragment's poses among spectators with the learned potential PET-MAD (183 atoms): 2,738 s on 16 vCPUs (AMD EPYC).", "rev-vdW-DF2 search for a saddle and its ends in our DFT code, with the learned potential PET-MAD choosing the steps, 2 runs (183 atoms): 2,247 to 4,791 s each on 16 vCPUs (AMD EPYC, Intel Xeon).", "r²SCAN+rVV10 single point on a slab in our DFT code, with a search for lower electronic states, 2 runs (148 to 183 atoms): 291 to 705 s each on 16 vCPUs (AMD EPYC, Intel Xeon).", "optB88-vdW single point on a slab in our DFT code, with a search for lower electronic states, 2 runs (148 to 183 atoms): 97 to 115 s each on 16 vCPUs (AMD EPYC).", "RPBE single point on a slab in our DFT code, with a search for lower electronic states, 2 runs (148 to 183 atoms): 86 to 453 s each on 16 vCPUs (AMD EPYC, Intel Xeon).", "rev-vdW-DF2 force constants of an adsorbate by finite differences in our DFT code, 6 runs (183 atoms): 1,775 to 5,657 s each on 16 vCPUs (AMD EPYC, Intel Xeon)."]}